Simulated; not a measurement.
{"material": "amorphous SiO₂/largely crystalline HfO₂ with an oxide layer of 75% Ge and 25% Ta", "family": "dipole layers between amorphous silica and largely crystalline hafnia", "design": {"dopant": "Ta", "codopant": "Ge", "share": 75}, "added_cations_1e14_per_cm2": {"Ge": 5.44, "Ta": 1.81}, "method": "Learned potentials made this structure. NEP89 quenched the two films, and PET-MAD relaxed them, and then, with every mass set to 25 u, melted the middle of the stack at 5000 K, held it at 3200 K for 4.5 ps, cooled it to 1400 K in 9 ps and then to 100 K, and relaxed it. r²SCAN at 500 eV (PAW, Γ point, dipole correction) then relaxed it for up to 12 steps, towards 0.12 eV/Å. Atoms tagged 0 stayed where the potentials put them, and those tagged 2 moved as one body. The undoped stacks' and crystalline oxides' values were calculated beforehand in the DFT code, with the same PAW files. A threshold shift is the vacuum step of a blank, which is the same stack with a layer of HfO₂, less this stack's.", "check_against_measurements": "This method missed its check: for six elements, differences between mean shifts were 0.32 V off, where 0.25 was allowed and predicting no change gives 0.44. That supports a large change's direction, and not its size. The other quantities are unchecked. No measured shift was compared for Ge.", "limits": "There is no silicon channel, gate metal or fixed charge, and the layer was put at the interface by hand. The potentials have no explicit long-range electrostatics. PET-MAD's energies favour large dipoles more than r²SCAN's do, so it probably exaggerates differences between layers. The slab's free faces can set its gap. The melt's height is fixed by an assumed volume for each oxide, which the added thickness mostly repeats.", "note": "This is one small glass. Its step scatters from glass to glass by 0.6 to 1.2 V, depending on the layer, so only the mean of many is a prediction. A state's shares are as the DFT code divides it among the atoms, and another division would give other shares.", "zero_of_the_shifts": "The blank only adds HfO₂ to HfO₂, which should shift nothing, yet its vacuum step lies 0.26 ± 0.05 V from that of the stack with no layer, for an unknown cause. So the zero of these shifts is unsure by about that much, and those from the blank were mostly more negative than the measured ones. This layer's mean shift is negative from the blank and positive from the stack with no layer, so the calculation doesn't show which way it moves a threshold.", "threshold_shift_of_all_cells_V": {"mean": -0.209, "standard_error": 0.072, "cells": 126, "mean_from_the_stack_with_no_layer": 0.06}, "r2SCAN": {"vacuum_step_hafnia_less_silica_eV": -1.584, "slab_gap_eV": 3.854, "highest_filled_state_shares": {"O": 0.94, "Si": 0.0, "Hf": 0.05, "Ge": 0.01, "Ta": 0.0}, "lowest_empty_state_shares": {"O": 0.61, "Si": 0.01, "Hf": 0.11, "Ge": 0.22, "Ta": 0.04}, "threshold_shift_V": 0.246, "largest_force_left_eV_per_angstrom": 0.06, "dopants": {"Ge": {"effective_coordination_number": 3.93, "oxygen_bond_angstrom": 1.756, "share_of_its_oxygens_on_Si": 0.15, "share_of_its_oxygens_on_Hf": 0.5}, "Ta": {"effective_coordination_number": 4.28, "oxygen_bond_angstrom": 1.88, "share_of_its_oxygens_on_Si": 0.33, "share_of_its_oxygens_on_Hf": 0.11}}, "Si_O_Si_bridges": 45, "oxygens_on_one_Si": 6, "O_O_bonds": 0}, "structure_from_the_learned_potentials": {"cell_angstrom": [10.5, 10.5, 30.0], "elements": "O Si O O O O Si O O O Si O O O Si O O Si O Si O Si O O O Si O Si Si O Si Si O O O O Si O O O O O Si O O O O O Si Si Si Si O O O O O O O O Si O O Si Si Si O O Si O Si O Hf O O O Hf Hf Hf O O O Hf Hf O O O Hf Hf O O Hf O O O O Hf O O Hf Hf Hf O O O O O O Hf O Hf O O O O O Hf O Hf Hf O Hf O Hf O O O O O O Hf O Hf O O O O O Hf Hf O O O O O O O Ge Ta O O Ge O O O O O O Ge Ge Ta O O O O O O Ge Ge", "tags": "1010111101100101101110101000101111011100001000010010101001000001011011002222222111221221121211111221122211222111212121212121212122112212121112111111111111111111111111111", "positions_angstrom": [[9.782, 2.378, 13.285], [9.276, 6.598, 9.105], [1.208, 9.155, 10.72], [2.996, 5.014, 5.388], [7.905, 1.373, 11.635], [8.877, 8.777, 11.827], [0.598, 6.013, 13.536], [0.197, 0.124, 12.517], [1.563, 6.036, 7.119], [8.794, 6.256, 10.586], [10.234, 9.691, 11.275], [9.256, 2.443, 7.673], [2.486, 1.594, 9.112], [9.238, 0.33, 18.682], [8.118, 1.306, 7.562], [9.504, 0.062, 10.085], [2.909, 7.2, 10.23], [5.619, 5.34, 8.659], [3.727, 9.168, 11.806], [2.845, 8.855, 10.475], [7.073, 2.881, 13.471], [3.418, 9.474, 7.642], [4.307, 0.145, 13.855], [8.483, 7.932, 8.587], [6.27, 9.19, 12.934], [4.455, 5.193, 6.091], [5.246, 6.572, 5.729], [1.819, 4.564, 6.456], [7.184, 8.775, 11.64], [4.248, 5.209, 7.749], [4.631, 9.199, 13.175], [1.769, 2.952, 9.956], [6.819, 3.881, 18.686], [1.577, 6.116, 12.249], [0.328, 7.123, 9.052], [6.321, 7.501, 11.096], [0.658, 1.667, 12.743], [2.596, 4.364, 10.449], [0.644, 3.569, 8.96], [4.739, 2.2, 7.805], [10.146, 8.079, 6.677], [4.772, 8.794, 7.066], [8.525, 5.378, 11.899], [6.522, 4.073, 8.14], [7.016, 1.912, 6.528], [3.622, 9.763, 9.245], [6.17, 6.789, 8.187], [6.937, 9.817, 10.447], [5.922, 2.996, 7.049], [5.887, 7.631, 6.814], [7.938, 0.551, 10.263], [8.675, 8.676, 7.161], [2.167, 3.28, 16.548], [8.685, 10.321, 7.21], [1.163, 2.318, 11.323], [0.257, 4.085, 6.352], [2.465, 3.141, 6.977], [8.648, 3.83, 11.5], [2.119, 8.528, 7.495], [7.323, 1.287, 8.976], [10.026, 3.853, 7.806], [3.101, 0.407, 6.909], [5.366, 3.873, 5.789], [5.742, 6.064, 11.534], [0.922, 7.451, 7.558], [8.357, 2.613, 12.533], [6.993, 5.555, 12.453], [9.201, 5.213, 8.206], [2.797, 5.852, 11.189], [5.622, 5.139, 10.221], [3.167, 1.871, 7.657], [7.318, 8.254, 6.323], [9.712, 2.441, 23.082], [8.357, 9.445, 24.543], [3.107, 5.941, 24.553], [8.357, 5.941, 24.544], [9.725, 5.94, 23.076], [7.056, 4.188, 24.182], [9.725, 9.442, 23.074], [1.67, 5.879, 20.747], [6.725, 0.612, 18.779], [3.096, 0.639, 16.334], [1.81, 7.691, 24.183], [7.062, 7.692, 24.174], [1.735, 2.465, 20.892], [8.299, 0.705, 22.592], [5.907, 2.443, 24.611], [8.342, 3.737, 17.215], [8.138, 7.726, 20.444], [3.049, 4.184, 22.601], [4.919, 2.727, 15.234], [1.802, 0.693, 24.19], [4.229, 4.077, 19.029], [1.714, 9.547, 20.426], [9.446, 5.93, 20.959], [9.542, 7.679, 19.019], [5.413, 9.46, 19.4], [0.655, 2.441, 24.612], [5.578, 4.189, 22.798], [5.426, 2.39, 19.339], [2.748, 4.118, 20.539], [4.473, 5.942, 23.08], [0.329, 4.189, 22.799], [5.917, 5.946, 24.602], [0.559, 7.33, 14.517], [9.328, 2.445, 20.87], [3.061, 7.693, 22.598], [5.577, 0.695, 22.798], [4.46, 2.443, 23.089], [4.266, 0.677, 19.091], [2.698, 0.825, 20.479], [4.183, 5.928, 20.887], [5.918, 9.44, 24.604], [6.916, 9.417, 20.729], [5.588, 7.693, 22.786], [0.347, 8.949, 16.937], [7.056, 0.694, 24.181], [9.193, 4.676, 18.814], [4.472, 9.443, 23.082], [0.313, 9.344, 18.95], [3.098, 2.444, 24.571], [2.86, 7.661, 20.472], [8.3, 4.182, 22.594], [8.13, 4.145, 20.47], [0.666, 5.945, 24.606], [1.431, 1.059, 18.668], [3.106, 9.444, 24.554], [6.862, 2.37, 20.71], [0.329, 0.696, 22.799], [3.048, 0.705, 22.603], [5.346, 5.815, 19.079], [7.989, 9.761, 16.347], [1.804, 4.188, 24.189], [8.349, 2.443, 24.561], [4.379, 7.704, 19.044], [0.339, 7.692, 22.789], [3.001, 6.108, 16.031], [8.312, 7.694, 22.588], [8.213, 0.724, 20.53], [0.283, 5.95, 19.275], [9.495, 9.501, 20.874], [0.665, 9.439, 24.605], [0.481, 5.892, 16.966], [6.948, 8.149, 18.491], [1.093, 4.756, 14.453], [4.207, 5.925, 12.053], [6.952, 6.007, 20.306], [7.438, 8.14, 16.779], [3.467, 1.482, 14.873], [8.717, 7.08, 16.253], [1.358, 4.111, 18.898], [10.441, 7.476, 16.16], [6.057, 8.03, 15.772], [7.515, 4.489, 15.632], [7.513, 2.002, 16.702], [9.578, 5.764, 13.048], [10.062, 2.716, 17.123], [4.186, 7.949, 14.117], [7.981, 0.553, 17.463], [1.735, 4.921, 16.068], [4.748, 6.625, 15.463], [5.455, 5.946, 17.113], [1.528, 7.587, 18.934], [1.857, 1.776, 13.826], [4.183, 9.392, 20.984], [4.238, 2.442, 20.966], [5.286, 5.228, 14.379], [6.238, 3.763, 14.707], [1.103, 2.611, 17.911]]}, "structure_after_r2SCAN": {"cell_angstrom": [10.5, 10.5, 30.0], "elements": "O Si O O O O Si O O O Si O O O Si O O Si O Si O Si O O O Si O Si Si O Si Si O O O O Si O O O O O Si O O O O O Si Si Si Si O O O O O O O O Si O O Si Si Si O O Si O Si O Hf O O O Hf Hf Hf O O O Hf Hf O O O Hf Hf O O Hf O O O O Hf O O Hf Hf Hf O O O O O O Hf O Hf O O O O O Hf O Hf Hf O Hf O Hf O O O O O O Hf O Hf O O O O O Hf Hf O O O O O O O Ge Ta O O Ge O O O O O O Ge Ge Ta O O O O O O Ge Ge", "tags": "1010111101100101101110101000101111011100001000010010101001000001011011002222222111221221121211111221122211222111212121212121212122112212121112111111111111111111111111111", "positions_angstrom": [[9.833, 2.349, 13.266], [9.276, 6.598, 9.105], [1.251, 9.124, 10.703], [2.996, 5.014, 5.388], [7.952, 1.301, 11.622], [8.934, 8.77, 11.81], [0.641, 5.948, 13.467], [0.262, 0.114, 12.479], [1.563, 6.036, 7.119], [8.8, 6.239, 10.582], [10.282, 9.68, 11.246], [9.256, 2.443, 7.673], [2.486, 1.594, 9.112], [9.528, 0.25, 18.613], [8.118, 1.306, 7.562], [9.552, 0.042, 10.048], [2.974, 7.188, 10.213], [5.619, 5.34, 8.659], [3.777, 9.161, 11.797], [2.886, 8.84, 10.474], [7.148, 2.838, 13.441], [3.418, 9.474, 7.642], [4.344, 0.17, 13.823], [8.483, 7.932, 8.587], [6.345, 9.294, 12.891], [4.455, 5.193, 6.091], [5.246, 6.572, 5.729], [1.819, 4.564, 6.456], [7.242, 8.774, 11.629], [4.248, 5.209, 7.749], [4.711, 9.236, 13.142], [1.783, 2.954, 9.945], [7.088, 3.825, 18.612], [1.585, 6.095, 12.167], [0.328, 7.123, 9.052], [6.351, 7.482, 11.186], [0.717, 1.653, 12.732], [2.637, 4.353, 10.408], [0.644, 3.569, 8.96], [4.739, 2.2, 7.805], [10.146, 8.079, 6.677], [4.772, 8.794, 7.066], [8.557, 5.307, 11.863], [6.522, 4.073, 8.14], [7.016, 1.912, 6.528], [3.622, 9.763, 9.245], [6.17, 6.789, 8.187], [7.007, 9.749, 10.376], [5.922, 2.996, 7.049], [5.887, 7.631, 6.814], [7.978, 0.513, 10.229], [8.675, 8.676, 7.161], [2.397, 3.237, 16.417], [8.685, 10.321, 7.21], [1.188, 2.333, 11.318], [0.257, 4.085, 6.352], [2.465, 3.141, 6.977], [8.694, 3.764, 11.44], [2.119, 8.528, 7.495], [7.323, 1.287, 8.976], [10.026, 3.853, 7.806], [3.101, 0.407, 6.909], [5.366, 3.873, 5.789], [5.766, 6.031, 11.558], [0.922, 7.451, 7.558], [8.417, 2.556, 12.494], [7.03, 5.463, 12.419], [9.201, 5.213, 8.206], [2.838, 5.833, 11.155], [5.626, 5.152, 10.217], [3.167, 1.871, 7.657], [7.318, 8.254, 6.323], [9.993, 2.358, 23.023], [8.638, 9.362, 24.484], [3.388, 5.858, 24.494], [8.638, 5.857, 24.485], [10.006, 5.857, 23.017], [7.337, 4.105, 24.123], [10.006, 9.359, 23.015], [1.951, 5.795, 20.699], [7.014, 0.527, 18.712], [3.187, 0.604, 16.302], [2.091, 7.607, 24.124], [7.343, 7.608, 24.115], [2.017, 2.399, 20.854], [8.58, 0.622, 22.534], [6.188, 2.36, 24.552], [8.602, 3.692, 17.134], [8.404, 7.639, 20.394], [3.33, 4.1, 22.543], [5.049, 2.679, 15.23], [2.084, 0.61, 24.131], [4.51, 3.998, 18.969], [1.998, 9.473, 20.335], [9.727, 5.841, 20.904], [9.801, 7.578, 18.967], [5.684, 9.385, 19.355], [0.936, 2.358, 24.553], [5.859, 4.106, 22.739], [5.703, 2.314, 19.264], [3.029, 4.04, 20.481], [4.754, 5.858, 23.021], [0.61, 4.105, 22.74], [6.198, 5.863, 24.543], [0.628, 7.262, 14.443], [9.61, 2.357, 20.813], [3.342, 7.61, 22.539], [5.858, 0.612, 22.739], [4.742, 2.359, 23.03], [4.549, 0.599, 19.02], [2.972, 0.76, 20.408], [4.471, 5.847, 20.826], [6.199, 9.356, 24.545], [7.194, 9.343, 20.677], [5.869, 7.61, 22.727], [0.561, 8.839, 16.884], [7.337, 0.611, 24.122], [9.475, 4.568, 18.768], [4.753, 9.36, 23.023], [0.567, 9.233, 18.896], [3.38, 2.361, 24.512], [3.128, 7.586, 20.411], [8.581, 4.099, 22.535], [8.41, 4.056, 20.408], [0.947, 5.862, 24.548], [1.729, 1.042, 18.611], [3.387, 9.361, 24.495], [7.145, 2.287, 20.626], [0.61, 0.612, 22.74], [3.329, 0.622, 22.544], [5.617, 5.736, 19.03], [8.232, 9.657, 16.316], [2.085, 4.105, 24.13], [8.63, 2.36, 24.503], [4.643, 7.634, 19.007], [0.621, 7.609, 22.73], [3.128, 6.085, 15.918], [8.593, 7.61, 22.53], [8.5, 0.645, 20.467], [0.554, 5.853, 19.231], [9.777, 9.414, 20.808], [0.946, 9.355, 24.546], [0.656, 5.801, 16.897], [7.192, 8.04, 18.458], [1.194, 4.697, 14.362], [4.224, 5.881, 12.064], [7.23, 5.924, 20.254], [7.616, 8.057, 16.731], [3.529, 1.5, 14.872], [8.881, 6.963, 16.241], [1.663, 4.048, 18.815], [10.595, 7.388, 16.111], [6.203, 8.027, 15.765], [7.653, 4.428, 15.602], [7.82, 1.936, 16.651], [9.614, 5.672, 13.02], [10.341, 2.685, 17.033], [4.355, 7.949, 14.075], [8.262, 0.473, 17.4], [1.893, 4.867, 15.951], [4.891, 6.611, 15.416], [5.597, 5.918, 17.055], [1.793, 7.49, 18.879], [1.919, 1.76, 13.807], [4.457, 9.323, 20.931], [4.522, 2.36, 20.897], [5.414, 5.191, 14.357], [6.354, 3.72, 14.699], [1.373, 2.562, 17.825]]}, "run_times": ["melt and quench of 2 cells with the learned potential PET-MAD, 64 runs (169 atoms): 2,138 to 6,758 s each on 4 vCPUs (AMD EPYC, Intel Xeon).", "r²SCAN relaxation, 127 runs (169 atoms): 109 to 902 s each on 16 vCPUs (AMD EPYC, Intel Xeon).", "HSE06 single point, 4 runs (169 atoms): 449 to 876 s each on 16 vCPUs (AMD EPYC, Intel Xeon)."]}